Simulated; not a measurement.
{"formula": "SrGeOSe2", "space_group": "P2_12_12_1", "property": "piezoelectric response", "method": {"name": "r²SCAN, from the Berry phases and stresses of strained cells, the Born charges and the vibrations at Γ, at 0 K", "program": "dft", "known_error": "In our tests of r²SCAN on three crystals like wurtzite, d₃₃ was 2 to 20% from the measured one, and a soft crystal's coefficients, or those whose electrons' and atoms' parts largely cancel, can be much further off."}, "notes": ["The coefficients are the independent ones of one domain, in Voigt's notation, with x along a and y in the plane of a and b. e is for a held strain, and d for a free crystal.", "The remaining notes are on the crystal's structure and ground state.", "The gap in r²SCAN is typically 20 to 30% too narrow, by our tests."], "values": {"largest_longitudinal_e_C_per_m2": 0.14, "largest_longitudinal_d_pC_per_N": 3.7, "largest_shear_d_pC_per_N": 11.2, "size_of_hydrostatic_d_pC_per_N": 0.0, "largest_longitudinal_g_mV_m_per_N": 40.8, "largest_thickness_coupling_k2_percent": 0.4, "largest_shear_thickness_coupling_k2_percent": 2.1, "largest_clamped_film_e31f_C_per_m2": 0.19, "largest_harvesting_figure_GPa": 0.4, "e_C_per_m2": {"e14": -0.19, "e25": 0.01, "e36": -0.18}, "d_pC_per_N": {"d14": -8.2, "d25": 0.3, "d36": -11.2}, "elastic_constants_GPa": {"C11": 36.8, "C12": 12.7, "C13": 14.4, "C22": 63.4, "C23": 17.8, "C33": 41.4, "C44": 22.9, "C55": 23.0, "C66": 16.4}}, "structure": {"cell": {"a": 4.695, "b": 8.38, "c": 12.666}, "sites": [["Sr", "4a", 0.0816, 0.0668, 0.146], ["Ge", "4a", 0.2325, 0.3393, 0.5671], ["O", "4a", 0.0209, 0.82, 0.0384], ["Se", "4a", 0.0777, 0.2502, 0.7297], ["Se", "4a", 0.079, 0.4132, 0.0324]], "relaxed_in": "r²SCAN", "starting_structure": "a calculated one from the Open Quantum Materials Database"}, "ground_state": {"method": "r²SCAN", "program": "dft", "energy_above_hull_meV_per_atom": 0, "magnetic_order": "none"}, "notes_on_the_results": {"notes": ["The longitudinal e is largest in size along (x, y, z) = (0.58, 0.58, 0.58), at −0.14 C/m². Of that, 0.00 comes from the electrons with the atoms held, and −0.14 from the atoms' shifts.", "A plate's most nearly longitudinal thickness vibration has a coupling k² of up to 0.4%, with the plate's normal along (x, y, z) = (0.63, 0.53, 0.57). Along it, the static permittivity with the cell held is 9.9, and the stiffness against stretching is 52 GPa. A shear thickness vibration's k² is up to 2.1%, with the normal along (x, y, z) = (0.74, 0.00, 0.67). Its motion is along (x, y, z) = (0.00, 1.00, 0.00), with an e of 0.18 C/m² in size and a stiffness at zero field of 19.3 GPa. The static permittivity along that normal is 9.4.", "In a film that its substrate holds in the plane, the transverse coefficient e₃₁,f, which is the charge on its faces for a stretch in the plane, is up to 0.19 C/m² in size, with the film's normal along (x, y, z) = (0.67, 0.53, 0.52). With that normal, e₃₁,f is +0.19 C/m² for a stretch along (x, y, z) = (−0.32, 0.84, −0.45), against +0.03 for one across that. Of the +0.19, +0.03 comes from the electrons with the atoms held, and +0.16 from the atoms' shifts. The harvesting figure e₃₁,f²/ε is up to 0.4 GPa, with the normal along (x, y, z) = (0.93, 0.30, 0.21), where the film's relative permittivity is 9.4.", "In size, the largest longitudinal d is 3.7 pC/N, along (x, y, z) = (0.58, 0.58, 0.58). The largest voltage coefficient g of a plate with electrodes on its faces, which is d over the free crystal's permittivity, both along its normal, is 40.8 mV m/N, along (x, y, z) = (0.59, 0.56, 0.58). The largest shear coefficient of any cut is 11.2 pC/N in size, with the field along c, and the shear in the plane normal to the field. The crystal isn't polar, so an equal pressure on all sides gives no polarisation."]}, "run_times": {"this_property": ["r²SCAN DFPT Γ-point phonons, permittivity and Born charges with their ground state (20 atoms, 36 k-points, further k-points of its own for the field's response): 2.5 min on 16 vCPUs (AMD EPYC).", "r²SCAN single point with Berry-phase polarisation, 7 runs (20 atoms, 36 k-points): 3.0 to 3.6 min each on 4 vCPUs (AMD EPYC), summing to 23 min.", "Together these used 2.2 vCPU-hours."]}}